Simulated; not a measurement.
{"formula": "BaAgSn", "space_group": "P6_3/mmc", "property": "orbital make-up of the electronic states", "method": {"name": "r²SCAN, with Löwdin's projections of the states", "program": "our DFT code", "known_error": "In our tests on 61 crystals, our DFT code and VASP agreed within 0.05 eV on a centre and 1 point on a share nine times in ten, but another choice of orbitals often changes a share by 10 to 60% of itself, and typically moves a centre by 0.1 eV, or by 0.3 for an early metal's d and 0.7 for a metal's p."}, "notes": ["Our DFT code projects the states on free atoms' orbitals, made orthogonal by Löwdin's method, and our own script averages over energy, so counts and shares are approximate.", "A shell's centre is the mean energy of the middle 80% of its filled states, over all its element's atoms, and its marks are the means around their 10% and 90% points. Its count includes its share of the bonds, so a formally empty shell has one too.", "Energies are from the Fermi level, and states are counted down to −12 eV, or −17 for Ba 5p, Sn 5s and Sn 5p. A shell may have gaps between its marks, so its centre is a mean and needn't be a level. Weight in a distant band can pull a mark far out, and the centre too.", "Densities of states are of both spins, and are converged to about 5%, except beside narrow peaks and in dips. Those at the Fermi level are averaged over about 0.1 eV, so beside a steep edge they take in its tail.", "The rest of the states lies in shells that aren't named, such as most elements' outer s, or in no orbital, as between the atoms. Most metals' empty p shells aren't projected on, so their neighbours' counts and shares take in part of that weight.", "The empty d shell of Ba is projected on for the shares, and not for the counts.", "The d shell of Ba is wide enough to take in part of the neighbours' states, so its weight at the Fermi level can be too high.", "These states are calculated without spin–orbit coupling, which would split Ba 5p and Sn 5p."], "caution": "The crystal's structure or ground state is in some doubt; see the notes after the results.", "structure": {"cell": {"a": 4.784, "c": 9.961}, "sites": [["Ba", "2a", 0, 0, 0], ["Ag", "2c", "1/3", "2/3", 0.25], ["Sn", "2d", "1/3", "2/3", 0.75]], "relaxed_in": "r²SCAN", "starting_structure": "a calculated one, made by putting other elements into a structure from the Materials Project or the Crystallography Open Database and relaxing it with the learned potential PET-OMat"}, "values": {"filled_shells": {"Ba 5p": {"electrons_per_atom": 6.0, "centre_eV": -13.61, "lower_mark_eV": -13.7, "upper_mark_eV": -13.5}, "Ag 4d": {"electrons_per_atom": 9.8, "centre_eV": -4.65, "lower_mark_eV": -5.1, "upper_mark_eV": -4.2}, "Sn 5s": {"electrons_per_atom": 1.7, "centre_eV": -6.87, "lower_mark_eV": -7.6, "upper_mark_eV": -3.0}, "Sn 5p": {"electrons_per_atom": 3.7, "centre_eV": -1.24, "lower_mark_eV": -4.2, "upper_mark_eV": -0.1}}, "states_at_the_fermi_level_per_eV_per_atom": 1.01, "mean_states_per_eV_per_atom_in_ranges_from_the_fermi_level": {"−1.5 to 0 eV": 0.72, "−0.3 to 0 eV": 1.1, "0 to 0.3 eV": 0.57, "0 to 1.5 eV": 0.41}, "shares_at_the_fermi_level_percent": {"Sn 5p": 65, "Ba 5d": 23, "Ag 4d": 4, "Sn 5s": 1, "the rest": 6}, "states_at_the_fermi_level_per_eV_per_atom_of_its_element": {"Ba 5d": 0.7, "Ag 4d": 0.13, "Sn 5s": 0.023, "Sn 5p": 1.98}}, "ground_state": {"method": "r²SCAN", "program": "our DFT code", "energy_above_hull_meV_per_atom": 56, "magnetic_order": "ferromagnetic", "kind_of_order_is_decided_in_this_method": false}, "notes_on_the_results": {"notes": ["Within 1.5 eV of the Fermi level the density of states, per eV and atom and averaged over about 0.1 eV, is highest (1.23) at −0.30 eV. It stays above half of that from −1.03 to +0.13 eV. Within 1.5 eV of the Fermi level it is lowest (0.17) at +0.85 eV.", "The remaining notes are on the crystal's structure and ground state.", "The crystal lies 56 meV per atom above another structure of this formula, one from OQMD in space group Imm2.", "DFT often gives a metal weak moments that the real one lacks, so this one's may not be real."]}, "run_times": {"this_property": ["Our DFT code, r²SCAN single point with density of states, 2 runs (6 atoms, 324 k-points, 1,792-point k-mesh for the density of states, spin-polarised): 34 to 37 s each on 16 vCPUs (Intel Xeon).", "Of these, the runs added for the analysis of the shells (methods run: r²SCAN) used 9.1 vCPU-minutes.", "Of these, the runs added for the analysis of the Fermi level (methods run: r²SCAN) used 9.9 vCPU-minutes.", "A calculation may also rest on runs that weren't added for it."]}}